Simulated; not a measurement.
{"material": "amorphous Sb₃₈Ga₁₂Se₅₀", "family": "selector and phase-change alloys", "design": {"base": "Se", "second": "Sb", "second_percent": 38, "third": "Ga", "third_percent": 12, "fourth": null, "fourth_percent": 0}, "nominal_atomic_percent": {"Ga": 12.0, "Sb": 38.0, "Se": 50.0}, "method": "One cell of this glass, which learned potentials quenched from the melt and DFT then relaxed. One cell's values scatter about the glass's. The melts were cooled under a load, which was chosen to bring six trial glasses near their measured densities. So fast a quench leaves more disorder than a real glass has, and the composition may really crystallise or unmix. VASP then calculated the cells in r²SCAN+rVV10 at one k-point, without spin. A cell counts as relaxed if no force is over 0.15 eV/Å. A learned potential proposes how the ions follow a strain or a field, and directions in which it slides are pinned. That can leave one cell's modulus a fifth too high. The moduli are Voigt's averages, an upper bound. Neighbours are counted within 0.4 Å of the sum of their covalent radii but not across four-membered rings, and their means are over the atoms. The mean bond length averages each kind of bond's median. The formation energy is from the elements' crystals and molecules, whose runs had their own cutoff and k-meshes, with no correction. The electrons' responses are plain r²SCAN's. The spectrum is of independent electrons on a finer mesh, with the empty bands raised by HSE06's shift. Tauc's line is fitted where α is 100,000 to 400,000 per cm. The index is at 1550 nm, from that spectrum alone. The index leaves out the defects' absorption, below the Tauc gap or under 0.25 eV in r²SCAN. A nearly gapless cell's index can be a fifth from the others'.", "check_against_measurements": {"summary": "Against measurements on chalcogenide films and glasses, this method's mean error, and its root-mean-square error in a change, were: density 3% low and 4% (32 cases, and 1 with no value); Young's modulus 14% low and 20% (32 cases); index 7% high and 11% (18 cases); dielectric constant κ 4% high and 24% (8 cases, and 2 with no value); Tauc gap 22% low and 29% (27 cases). Over amorphous materials of all sorts, they were 1% high and 2% for 50 bond lengths, and 1% high and 13% for 53 coordination numbers. Between like materials the Tauc gap did no better than predicting no change. There were too few cases to judge dielectric constant κ. No formation energy or thermal conductivity was compared.", "properties": {"density": {"bar": "met", "least_change_taken_as_resolved": "10%"}, "Young's modulus": {"bar": "missed, with an error in a change of 20%, against a bar of 13% and 44% for predicting no change", "least_change_taken_as_resolved": "22%"}, "refractive index": {"bar": "missed, with an error in a change of 11%, against a bar of 3.5% and 22% for predicting no change", "least_change_taken_as_resolved": "13%"}, "mean bond length": {"bar": "missed, with an error in a change of 2.7% among films, against a bar of 2% and 22% for predicting no change", "least_change_taken_as_resolved": "4%"}, "mean coordination number": {"bar": "missed, with an error in a change of 13% (15% among films), against a bar of 10% and 69% for predicting no change", "least_change_taken_as_resolved": "17%"}}, "failed": {"Tauc gap, between like materials": "an error in a change of 29%, against a bar of 9% and 24% for predicting no change"}}, "atoms_in_the_cell": {"Ga": 12, "Sb": 38, "Se": 50}, "density_g_per_cm3": 5.335, "youngs_modulus_gpa": 29.16, "mean_coordination": 2.82, "mean_bond_length_angstrom": 2.629, "formation_energy_ev_per_atom": -0.263, "static_dielectric_constant": 25.045, "refractive_index": 3.595, "tauc_gap_ev": 0.99, "bulk_modulus_gpa": 21.802, "shear_modulus_gpa": 11.417, "electronic_dielectric_constant": 11.783, "hse06_gap_between_levels_at_gamma_ev": 1.097, "failures": [], "structure_from_the_learned_potential": {"cubic_cell_side_angstrom": 14.18, "positions_angstrom": {"Ga": [[10.812, 12.692, 0.937], [2.892, 13.762, 14.04], [11.476, 9.166, 0.828], [11.501, 0.331, 12.604], [7.449, 7.674, 8.387], [10.268, 5.166, 9.698], [8.992, 9.645, 5.409], [11.449, 7.21, 4.158], [1.008, 11.615, 6.755], [4.077, 9.226, 2.449], [0.065, 5.678, 6.116], [12.027, 11.219, 4.357]], "Sb": [[4.314, 11.656, 11.699], [9.127, 1.514, 3.821], [13.114, 6.952, 11.698], [3.228, 4.551, 0.69], [2.996, 7.936, 6.813], [3.738, 7.857, 13.139], [0.114, 3.033, 11.0], [7.702, 13.745, 11.512], [13.79, 5.797, 1.421], [5.976, 13.074, 4.785], [12.579, 11.14, 12.058], [9.91, 4.648, 5.851], [7.476, 9.03, 2.26], [1.828, 3.486, 4.311], [11.662, 5.373, 13.69], [6.083, 4.856, 10.687], [12.874, 1.206, 2.529], [11.585, 1.466, 9.078], [4.75, 3.93, 3.122], [6.935, 5.347, 1.946], [2.739, 0.666, 7.018], [0.928, 11.923, 10.821], [8.354, 7.338, 12.564], [1.512, 9.096, 10.494], [10.541, 2.643, 1.51], [5.426, 1.768, 1.377], [1.397, 11.732, 2.636], [0.673, 3.165, 1.672], [3.2, 5.045, 10.997], [5.655, 4.203, 7.931], [11.791, 2.352, 5.192], [3.949, 2.774, 12.673], [5.925, 9.738, 13.147], [13.51, 9.122, 8.569], [8.653, 11.751, 8.301], [10.261, 8.865, 10.975], [6.514, 1.236, 8.125], [2.781, 3.79, 8.438]], "Se": [[7.782, 3.606, 4.548], [10.147, 7.154, 0.677], [5.548, 10.82, 1.296], [12.211, 6.814, 6.416], [3.118, 10.595, 4.155], [2.286, 11.517, 13.399], [9.143, 3.688, 8.164], [1.83, 1.3, 12.709], [12.72, 4.985, 9.633], [5.276, 13.63, 13.109], [9.223, 4.952, 11.858], [7.096, 0.073, 2.645], [14.13, 12.604, 4.774], [5.462, 5.944, 13.878], [2.415, 8.263, 1.11], [8.371, 10.539, 10.717], [0.708, 9.244, 6.275], [11.001, 10.476, 6.383], [7.209, 9.816, 7.141], [9.866, 7.435, 8.74], [9.054, 7.498, 4.355], [6.424, 12.792, 9.337], [12.987, 13.091, 13.954], [10.747, 13.532, 10.51], [14.108, 0.948, 9.447], [1.413, 6.303, 8.106], [1.571, 6.073, 4.301], [8.114, 13.585, 6.109], [10.856, 13.018, 3.277], [9.792, 10.711, 0.163], [13.474, 9.262, 13.645], [12.185, 2.577, 12.416], [3.151, 12.339, 7.44], [9.61, 0.43, 14.144], [6.307, 6.391, 6.725], [4.032, 1.301, 9.243], [12.586, 9.154, 3.054], [7.386, 3.191, 0.445], [8.086, 11.043, 3.717], [7.543, 1.919, 10.623], [0.79, 5.693, 12.994], [5.599, 7.792, 3.597], [3.595, 9.304, 8.903], [11.814, 4.992, 3.241], [14.075, 3.233, 6.299], [13.48, 11.79, 8.486], [4.847, 1.223, 5.572], [2.648, 13.998, 2.251], [11.486, 0.268, 6.788], [6.345, 7.496, 10.507]]}}, "structure_relaxed_by_dft": {"cubic_cell_side_angstrom": 14.308, "positions_angstrom": {"Ga": [[11.048, 12.769, 0.893], [2.896, 13.949, 14.128], [11.719, 9.226, 0.74], [11.546, 0.272, 12.751], [7.876, 7.844, 8.48], [10.312, 5.152, 9.839], [9.228, 9.854, 5.398], [11.76, 7.328, 4.163], [1.182, 11.373, 6.74], [4.296, 9.395, 2.381], [14.228, 5.657, 6.262], [12.355, 11.277, 4.362]], "Sb": [[4.399, 11.872, 11.797], [9.054, 1.462, 4.104], [13.16, 6.875, 11.871], [3.049, 4.588, 0.802], [2.937, 7.75, 6.879], [3.796, 7.941, 13.243], [14.235, 3.03, 11.15], [7.707, 14.079, 11.487], [13.931, 5.854, 1.406], [6.005, 13.259, 5.051], [12.873, 10.938, 11.661], [9.396, 5.044, 6.029], [7.764, 9.21, 2.213], [1.762, 3.5, 4.281], [11.753, 5.316, 13.946], [6.154, 4.985, 10.163], [12.745, 0.984, 2.868], [11.568, 1.376, 9.185], [4.696, 4.221, 3.192], [6.878, 5.53, 1.795], [2.652, 0.429, 7.171], [1.112, 12.145, 10.844], [8.307, 7.271, 12.659], [1.792, 9.318, 10.67], [10.433, 2.347, 1.59], [5.371, 1.951, 1.577], [1.579, 11.808, 2.651], [0.587, 3.174, 1.659], [3.426, 5.145, 11.14], [4.934, 4.559, 7.616], [11.804, 2.386, 5.358], [4.071, 2.901, 12.898], [6.025, 9.834, 13.131], [13.589, 9.313, 9.26], [8.787, 11.901, 8.484], [10.316, 8.872, 11.386], [6.161, 1.861, 8.167], [2.408, 3.682, 8.888]], "Se": [[7.596, 3.482, 4.83], [10.317, 7.249, 0.637], [5.786, 10.928, 1.154], [12.276, 6.958, 6.47], [3.455, 10.842, 4.082], [2.304, 11.701, 13.457], [9.285, 3.673, 8.241], [1.936, 1.393, 12.759], [12.761, 4.934, 9.746], [5.302, 13.782, 13.319], [9.182, 4.945, 11.957], [7.062, 0.193, 2.867], [0.145, 12.602, 4.803], [5.475, 5.936, 13.897], [2.558, 8.431, 1.106], [8.484, 10.56, 10.813], [0.849, 9.104, 6.149], [11.251, 10.651, 6.368], [7.511, 9.933, 7.218], [10.219, 7.548, 9.075], [9.366, 7.768, 4.197], [6.532, 12.897, 9.477], [13.106, 13.373, 14.126], [10.656, 13.601, 10.642], [14.073, 0.895, 9.624], [1.285, 6.217, 8.278], [1.474, 6.071, 4.448], [8.165, 13.774, 6.291], [11.063, 13.114, 3.301], [9.997, 10.775, 0.196], [13.658, 9.256, 13.569], [11.919, 2.566, 12.338], [3.3, 12.27, 7.409], [9.605, 0.306, 0.06], [7.222, 6.404, 6.686], [3.891, 1.116, 9.404], [12.884, 9.273, 2.971], [7.362, 3.199, 0.512], [8.17, 11.235, 3.746], [7.279, 2.137, 10.731], [0.851, 5.63, 12.9], [5.825, 7.919, 3.496], [3.696, 9.191, 8.905], [12.048, 5.138, 3.229], [14.185, 3.178, 6.316], [13.804, 11.853, 8.464], [4.644, 1.231, 5.654], [2.582, 14.193, 2.204], [11.687, 0.214, 6.814], [6.476, 7.617, 10.456]]}}, "run_times": ["melt and quench on a learned NEP in LAMMPS, and an anneal on PET-MAD-S 1.6, 6 runs (100 atoms): 1,012 to 1,142 s each on 4 vCPUs (AMD EPYC).", "r²SCAN+rVV10 relaxation in VASP, 6 runs (100 atoms): 465 to 1,925 s each on 16 vCPUs (AMD EPYC).", "r²SCAN response to a field in VASP, 4 runs (100 atoms): 1,763 to 2,924 s each on 16 vCPUs (AMD EPYC).", "r²SCAN+rVV10 force constants in VASP, 4 runs (100 atoms): 537 to 984 s each on 16 vCPUs (AMD EPYC).", "r²SCAN+rVV10 elastic constants in VASP, 6 runs (100 atoms): 684 to 1,960 s each on 16 vCPUs (AMD EPYC, Intel Xeon).", "HSE06 levels in VASP, 4 runs (100 atoms): 139 to 207 s each on 16 vCPUs (AMD EPYC, Intel Xeon).", "r²SCAN optical spectrum in VASP, 4 runs (100 atoms): 446 to 1,147 s each on 16 vCPUs (AMD EPYC, Intel Xeon)."]}